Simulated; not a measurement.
{"formula": "Sc2Pd3In", "space_group": "P-3m1", "property": "relaxed structure and formation energy", "method": {"name": "r²SCAN", "program": "dft", "known_error": "On alloys and other crystals with few anions or none in our tests, it missed measured formation enthalpies by 0.05 eV per atom and volumes by 1.5% on average. Its competing phases and elements may have used any of our builds. Put on one zero, their energies agreed within 0.13 meV per atom in nine of ten, but about one magnetic run in fifty ended in another state."}, "notes": ["A learned potential took the relaxation's first steps, and DFT finished it. No distortion of lower symmetry was looked for, except any that an order of spins or orbitals brings, so the crystal may be unstable against one.", "The hull is built from a list of measured and predicted phases of these elements, in the same method. Most of those were relaxed by a learned potential and then loosely by DFT, which in a few left the potential's cell as it was.", "In our tests the cohesive energies of 22 transition metals missed by 0.4 eV per atom on average, and a compound carries its elements' errors in proportion.", "The states at the Fermi level are averaged over about 0.1 eV.", "A label such as Sc1 counts that element's sites, in the structure's order.", "The formation energy is relative to hcp Sc (ferromagnetic in r²SCAN, unlike the real metal; the moments lower that metal by about 40 meV per Sc atom), fcc Pd (ferromagnetic in r²SCAN, unlike the real metal; the moments lower that metal by about 10 meV per Pd atom) and tetragonal In.", "Our list of phases has no other structure of this formula, so none was compared."], "values": {"formation_energy_eV_per_atom": -0.887, "energy_above_hull_meV_per_atom": 3, "cohesive_energy_eV_per_atom": 4.68, "band_gap_eV": 0.0, "states_at_fermi_level_per_eV_per_atom": 0.55, "unenhanced_sommerfeld_coefficient_mJ_per_K2_per_mol_of_atoms": 1.29, "density_g_per_cm3": 8.25, "volume_Å3_per_atom": 17.58, "magnetic_order": "none", "dimensions_of_bonding": 3, "is_polar": false, "nearest_neighbours_Å": {"Sc–Pd": 2.79, "Pd–In": 2.8}, "neighbours": {"Sc1": "8 Pd (2 at 2.79 and 6 at 2.81 Å) and 6 Sc at 3.32 Å", "Sc2": "8 Pd (6 at 2.82 and 2 at 2.88 Å) and 6 In at 3.29 Å", "Sc3": "8 Pd at 2.80 to 2.89 Å, 3 In at 3.22 Å and 3 Sc at 3.32 Å", "Pd1": "5 Sc (1 at 2.79, 3 at 2.80 and 1 at 2.88 Å), 3 In at 2.84 Å and 6 Pd (3 at 3.29 and 3 at 3.34 Å)", "Pd2": "4 In (1 at 2.80 and 3 at 2.87 Å), 4 Sc at 2.82 Å and 6 Pd (3 at 3.21 and 3 at 3.34 Å)", "Pd3": "7 Sc (3 at 2.81, 1 at 2.84 and 3 at 2.89 Å), 1 In at 2.89 Å and 6 Pd (3 at 3.19 and 3 at 3.29 Å)", "In": "8 Pd at 2.80 to 2.89 Å and 6 Sc (3 at 3.22 and 3 at 3.29 Å)"}, "lowest_mixture_of_other_formulas": [{"formula": "ScPd2In", "space_group": "Fm-3m", "share_of_atoms": 0.667, "formation_energy_eV_per_atom": -0.882, "structure_is_from": "the Materials Project"}, {"formula": "ScPd", "space_group": "Pm-3m", "share_of_atoms": 0.333, "formation_energy_eV_per_atom": -0.908, "structure_is_from": "the Materials Project"}], "energy_above_that_mixture_meV_per_atom": 3}, "structure": {"cell": {"a": 4.634, "c": 11.346}, "sites": [["Sc", "1a", 0, 0, 0], ["Sc", "1b", 0, 0, 0.5], ["Sc", "2d", "1/3", "2/3", 0.1738], ["Pd", "2c", 0, 0, 0.246], ["Pd", "2d", "1/3", "2/3", 0.4222], ["Pd", "2d", "1/3", "2/3", 0.9231], ["In", "2d", "1/3", "2/3", 0.6688]], "relaxed_in": "r²SCAN", "before_relaxation": {"source": "a calculated one from the Alexandria database", "space_group": "P-3m1", "cell": {"a": 4.667, "c": 11.414}, "sites": [["Sc", "1a", 0, 0, 0], ["Sc", "1b", 0, 0, 0.5], ["Sc", "2d", "1/3", "2/3", 0.1737], ["Pd", "2c", 0, 0, 0.2456], ["Pd", "2d", "1/3", "2/3", 0.4228], ["Pd", "2d", "1/3", "2/3", 0.9243], ["In", "2d", "1/3", "2/3", 0.6692]]}}, "notes_on_the_results": {"notes": ["The relaxed crystal is itself among the listed phases, one from Alexandria.", "No lower state came from starting with parallel or opposed spins."]}, "run_times": {"relaxation_and_ground_state": ["The learned potential PET-MAD, first guess at the structure, which DFT may not use (12 atoms): 11 s on 4 vCPUs (AMD EPYC).", "r²SCAN single point, 9 runs (12 atoms): from 9 s (144 k-points, light settings) to 24 s (540 k-points) on 4 vCPUs (AMD EPYC), summing to 2.4 min.", "r²SCAN single point, 2 runs (24 atoms, 72 k-points, spin-polarised, light settings): 15 to 29 s each on 16 vCPUs (AMD EPYC).", "r²SCAN relaxation (12 atoms, 243 k-points, 4 steps): 10 s on 16 vCPUs (AMD EPYC).", "r²SCAN single point with band energies (12 atoms, 243 k-points, bands at 139 k-points): 15 s on 16 vCPUs (AMD EPYC).", "Together these used 29 vCPU-minutes."]}}